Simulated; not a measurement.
{"formula": "CdInPSe", "space_group": "R3m", "property": "lattice thermal conductivity", "of": {"temperature_K": 600}, "method": {"name": "the phonons' Boltzmann equation with three-phonon, four-phonon and isotope scattering, and wave-like tunnelling between branches, on forces from r²SCAN+rVV10", "program": "The DFT code, phono3py 4.13 and FourPhonon 1.3, with our own scripts for the force constants", "known_error": "In our test of r²SCAN near 300 K on 44 crystals that are bonded in three dimensions, it lay typically 13% above single crystals' measured values and 50% above polycrystals', and one in ten was off by a factor of 2."}, "notes": ["The crystal is taken as perfectly ordered, and any mixing of its elements on one kind of site, as in a solid solution, would usually lower the conductivity, and greatly if their masses differ widely.", "The conductivity is a mean over directions, for the perfect lattice as it is at 0 K, whether or not that survives to this temperature.", "The force constants were fitted to the forces in 150 randomly displaced supercells, with Born charges found by perturbation theory with r²SCAN.", "The strongest bonds set the cubic forces' share, which says little of a loosely held atom.", "The carriers' medians are weighted by the heat that each mode carries, and that of the free path needn't be the product of the other two. These medians follow whichever modes still carry the heat, so more scattering can raise them.", "Branches are counted from the lowest at each wavevector.", "The phonons' mesh has 3,249 wavevectors, and a listed mode's share of the heat is that of all its equivalent wavevectors together. The modes nearest Γ also stand for the longer waves that the mesh misses, so their shares, and those of the lowest frequencies, depend on the mesh. The four-phonon rates are sampled at random, so the lifetime and share of a mode that is scattered mostly that way can be far off.", "Tunnelling between branches is in the conductivity, and is left out of the shares of the heat and of the medians.", "The grains' walls are taken to scatter every phonon. The values by axis within one grain have the bulk crystal's tunnelling.", "Wavevectors q are in the reciprocal axes of the conventional cell."], "caution": "The crystal's structure or ground state is in some doubt; see the notes after the results.", "structure": {"cell": {"a": 4.211, "c": 20.953}, "sites": [["Cd", "3a", 0, 0, 0], ["In", "3a", 0, 0, 0.4903], ["P", "3a", 0, 0, 0.1207], ["Se", "3a", 0, 0, 0.6165]], "relaxed_in": "r²SCAN+rVV10", "starting_structure": "a calculated one, made by putting other elements into a structure from the Materials Project or the Crystallography Open Database and relaxing it with the learned potential PET-OMat"}, "values": {"conductivity_W_per_m_K": 4.0, "conductivity_by_axis_W_per_m_K": {"a": 4.2, "b": 4.2, "c": 3.6}, "isotopically_pure_conductivity_W_per_m_K": 4.0, "conductivity_in_100_nm_grains_W_per_m_K": 2.4, "conductivity_by_axis_within_one_100_nm_grain_W_per_m_K": {"a": 2.6, "b": 2.6, "c": 1.9}, "frequency_below_which_heat_is_carried_in_100_nm_grains_cm-1": {"50%": 52, "90%": 97}, "percent_of_heat_by_the_lowest_three_branches_in_100_nm_grains": 56, "lattice_thermal_diffusivity_mm2_per_s": 2.6, "isochoric_heat_capacity_MJ_per_m3_K": 1.52, "heat_carriers": {"median_free_path_nm": 55, "median_speed_km_per_s": 2.0, "median_lifetime_ps": 25, "percent_of_heat_capacity_that_carries_half_the_heat": 0.85}, "frequency_below_which_heat_is_carried_cm-1": {"50%": 33, "90%": 82}, "percent_of_heat_by_frequency_cm-1": {"0 to 20": 23, "20 to 40": 34, "40 to 60": 17, "60 to 80": 14, "80 to 100": 5, "100 to 120": 2, "over 120": 3}, "percent_of_heat_by_branch": {"1": 22, "2": 28, "3": 19, "4": 12, "5": 14, "6": 3, "7 to 12": 1}, "modes_that_carry_the_most_heat": [{"branch": 2, "at": "q = (1/19, 0, 0)", "equivalent_wavevectors": 6, "frequency_cm-1": 11, "speed_km_per_s": 2.2, "lifetime_ps": 330, "percent_of_heat": 4.9}, {"branch": 3, "at": "q = (1/19, 0, 0)", "equivalent_wavevectors": 6, "frequency_cm-1": 21, "speed_km_per_s": 4.2, "lifetime_ps": 80, "percent_of_heat": 4.3}, {"branch": 1, "at": "q = (1/19, 0, 0)", "equivalent_wavevectors": 6, "frequency_cm-1": 9, "speed_km_per_s": 2.3, "lifetime_ps": 170, "percent_of_heat": 2.8}, {"branch": 1, "at": "q = (1/19, 0, 1/3)", "equivalent_wavevectors": 6, "frequency_cm-1": 16, "speed_km_per_s": 2.2, "lifetime_ps": 180, "percent_of_heat": 2.5}, {"branch": 2, "at": "q = (1/19, 0, 1/3)", "equivalent_wavevectors": 6, "frequency_cm-1": 16, "speed_km_per_s": 2.1, "lifetime_ps": 170, "percent_of_heat": 2.4}, {"branch": 2, "at": "q = (0, 1/19, 1/3)", "equivalent_wavevectors": 6, "frequency_cm-1": 18, "speed_km_per_s": 2.5, "lifetime_ps": 130, "percent_of_heat": 2.4}, {"branch": 3, "at": "q = (1/19, 0, 1/3)", "equivalent_wavevectors": 6, "frequency_cm-1": 29, "speed_km_per_s": 4.0, "lifetime_ps": 51, "percent_of_heat": 2.4}, {"branch": 3, "at": "q = (0, 1/19, 1/3)", "equivalent_wavevectors": 6, "frequency_cm-1": 31, "speed_km_per_s": 4.0, "lifetime_ps": 38, "percent_of_heat": 1.8}], "heat_capacity_weighted_anharmonic_linewidth_percent_of_frequency": 3.7, "that_linewidth_without_four_phonon_scattering_percent": 2.4, "cubic_forces_at_classical_thermal_displacements_percent_of_harmonic": 29, "four_phonon_percent_of_heat_carrying_phonons_scattering": 35, "tunnelling_percent_of_conductivity": 2}, "ground_state": {"method": "r²SCAN+rVV10", "program": "dft", "energy_above_hull_meV_per_atom": 18, "magnetic_order": "none"}, "notes_on_the_results": {"notes": ["The conductivity would be 61% higher without four-phonon scattering, and 1% lower in the relaxation-time approximation.", "Our own correction for the longest sound waves, which phono3py's mesh samples poorly, gives 11% of the conductivity.", "Tunnelling isn't calculated again for the mean values without four-phonon scattering, with one isotope of each element and in grains, but is held at 0.07 W/(m K).", "By the fitted force constants, the lowest optical mode at Γ is 41 cm⁻¹, moving the atoms mostly perpendicular to c, with 46% of its kinetic energy on In, 30% on Cd, 14% on Se and 11% on P; and the lowest mode of the waves that double the cell, at q = (0, 0, 3/2), is 32 cm⁻¹, moving the atoms mostly perpendicular to c, with 62% of its kinetic energy on Cd and 34% on Se. Under 40 cm⁻¹ the fit can be off by tens of cm⁻¹, and can hide a weak instability.", "A separate calculation of its harmonic spectrum, by frozen waves, found no imaginary mode at its own wavevectors.", "The remaining notes are on the crystal's structure and ground state.", "At its size, the gap in r²SCAN+rVV10 is typically 20 to 40% too narrow, by our tests, and can be under half the real one."]}, "run_times": {"this_property": ["Drawing of randomly displaced supercells: 1 s on 4 vCPUs (Intel Xeon).", "r²SCAN+rVV10 single point, 70 runs: from 7 s (20 atoms, 18 k-points) to 32 s (32 atoms, 24 k-points) on 16 vCPUs (AMD EPYC), summing to 16 min.", "r²SCAN+rVV10 single point, 84 runs: from 11 s (16 atoms, 2×2×2 k-mesh) to 70 s (24 atoms, 12 k-points) on 4 vCPUs, summing to 35 min.", "r²SCAN DFPT permittivity and Born charges with their ground state (4 atoms, 242 k-points, 1,323-point k-mesh for the density and further k-points of its own for the field's response): 1.7 min on 4 vCPUs (AMD EPYC).", "phono3py and FourPhonon, phonon Boltzmann transport with three-phonon scattering and randomly sampled four-phonon processes, after a fit of force constants to given forces (4 atoms, 3,249 three-phonon q-points): 2.5 min on 16 vCPUs (AMD EPYC).", "Together these used 7.3 vCPU-hours."]}}